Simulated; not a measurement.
{"formula": "Ba2CuTeO6", "space_group": "C2/m", "property": "relaxed structure and ground state", "method": {"name": "r²SCAN", "program": "VASP 6.6.1", "in_general": "The crystal is relaxed with density functional theory in VASP, a plane-wave PAW code, using r²SCAN, a meta-GGA functional, with spin. DFT starts from a learned potential's guess (PET-MAD or PET-OMat) where that lies near the starting structure, and from the starting structure too where the guess goes far. A few collinear magnetic orders are tried wherever a moment survives, and the relaxation keeps the starting symmetry unless such an order lowers it. All this is at 0 K, for perfectly ordered crystals, without zero-point energy, spin–orbit coupling, a Hubbard U or long-range dispersion forces. VASP gives the energies, forces and stresses, and our own optimiser moves the atoms and the cell, with the stress corrected for the finite cutoff."}, "structure": {"cell": {"a": 10.279, "b": 5.72, "c": 10.159, "beta": 107.93}, "sites": [["Ba", "4i", 0.1289, 0, 0.3763], ["Ba", "4i", 0.2842, 0, 0.854], ["Cu", "4i", 0.407, 0, 0.2159], ["Te", "2a", 0, 0, 0], ["Te", "2d", 0, 0.5, 0.5], ["O", "4i", 0.1798, 0, 0.1288], ["O", "4i", 0.3625, 0, 0.5922], ["O", "8j", 0.0561, 0.2411, 0.8937], ["O", "8j", 0.1014, 0.272, 0.6332]], "relaxed_in": "r²SCAN", "starting_structure": "a calculated one from the Open Quantum Materials Database", "before_relaxation": {"space_group": "C2/m", "cell": {"a": 10.242, "b": 5.714, "c": 10.159, "beta": 108.12}, "sites": [["Ba", "4i", 0.1287, 0, 0.3735], ["Ba", "4i", 0.2848, 0, 0.8555], ["Cu", "4i", 0.4066, 0, 0.2169], ["Te", "2a", 0, 0, 0], ["Te", "2d", 0, 0.5, 0.5], ["O", "4i", 0.1859, 0, 0.1251], ["O", "4i", 0.3626, 0, 0.5949], ["O", "8j", 0.0502, 0.2431, 0.8876], ["O", "8j", 0.1046, 0.2678, 0.6326]]}}, "values": {"volume_Å3_per_atom": 14.21, "density_g_per_cm3": 6.57, "formation_energy_eV_per_atom": -2.023, "cohesive_energy_eV_per_atom": 4.73, "band_gap_eV": 1.12, "least_direct_gap_eV": 1.18, "magnetic_order": "antiferromagnetic", "net_spin_moment_μB_per_formula_unit": 0.0, "largest_atomic_spin_moment_μB": 0.64}, "notes_on_the_results": {"notes": ["Relaxed Ba₂CuTeO₆: space group C2/m, 20 atoms in the primitive cell, 14.21 Å³ per atom, 6.57 g/cm³", "Neighbours: Ba1 and Ba2 have 12 O at 2.71 to 3.28 Å. Cu has 6 O (5 at 1.96 to 2.23 and 1 at 2.56 Å) [CuO₆ octahedron, uneven bonds, angles 71 to 98°]. Te1 and Te2 have 6 O at 1.91 to 1.95 Å [TeO₆ octahedron, angles 85 to 95°]. O1 has 1 Te at 1.91 Å, 1 Cu at 2.23 Å (Te–O–Cu 161°) and 4 Ba (1 at 2.72, 2 at 2.88 and 1 at 3.28 Å). O2 has 1 Te at 1.92 Å, 1 Cu at 2.56 Å and 4 Ba (1 at 2.71, 2 at 2.88 and 1 at 3.01 Å). O3 and O4 have 1 Te at 1.94 to 1.95 Å, 1 Cu at 1.96 to 2.03 Å (Te–O–Cu 87 to 174°) and 4 Ba at 2.81 to 3.14 Å. The shortest Cu–Te distance is 2.75 Å, Ba–Cu 3.42 Å, Ba–Te 3.54 Å and Ba–Ba 3.97 Å.", "DFT ends in this structure both from the starting structure and from a learned potential's guess.", "Formation energy: −2.023 eV per atom, from bcc Ba (space group Im-3m), fcc Cu (space group Fm-3m), trigonal Te (space group P3_121) and O₂ molecules.", "Magnetism: antiferromagnetic, with no net moment. Spins are opposed in all of the Cu–Cu pairs at 5.30 Å and in half at 5.40 Å. The spins form (110) layers 0.9 to 4.0 Å apart, two up and two down. The moments within atomic spheres, whose radii are about 0.4 of each atom's shortest bond and so grow with it, are Cu ±0.64, O4 ±0.09 μB.", "This is the lowest state found from 13 collinear starts. On the structure relaxed from parallel spins, rougher runs with fewer k-points give the states these energies in meV per Cu, by the share of Cu–Cu pairs that are opposed: this order (all at 5.30 Å, half at 5.38 Å and all at 5.49 Å), −12.9; all at 5.30 Å, half at 5.38 Å and none at 5.49 Å, −7.6; none at 5.30 Å, half at 5.38 Å and all at 5.49 Å, −7.4; none at 5.30 Å, none at 5.38 Å and all at 5.49 Å, −5.2; parallel, 0. With each relaxed and with the full k-points, this state lies 14.2 meV per Cu below parallel spins. The list leaves out further states, from −5.0 up.", "Band gap (r²SCAN): 1.12 eV, indirect. The least direct gap is 1.18 eV. That is in the zone of the magnetic cell, which is twice as large as the crystal's primitive cell and folds its bands."]}, "run_times": {"this_calculation": ["VASP, r²SCAN single point, 5 runs (20 atoms, light settings): from 4.4 min (32 k-points) to 9.1 min (32 k-points, spin-polarised) on 4 vCPUs (AMD EPYC), summing to 36 min.", "VASP, r²SCAN single point, 14 runs (spin-polarised): from 8.1 min (20 atoms, 72 k-points) to 15 min (40 atoms, 16 k-points, light settings) on 16 vCPUs, summing to 2.8 h.", "VASP, r²SCAN single point (40 atoms, 50 k-points, spin-polarised): 22 min on 32 vCPUs (AMD EPYC).", "The learned potential PET-OMat, finite-difference Hessian to precondition DFT's relaxation, 3 runs: from 11 s (20 atoms) to 21 s (40 atoms) on 4 vCPUs (AMD EPYC), summing to 44 s.", "VASP, r²SCAN relaxation, 2 runs (20 atoms, spin-polarised): 9.8 min (24 k-points, 3 steps) and 26 min (32 k-points, 6 steps) on 16 vCPUs (AMD EPYC).", "VASP, r²SCAN relaxation (40 atoms, 50 k-points, spin-polarised, 3 steps): 44 min on 32 vCPUs (AMD EPYC).", "VASP, r²SCAN single point with band energies (40 atoms, 50 k-points, bands at 103 k-points, spin-polarised): 44 min on 32 vCPUs (AMD EPYC).", "Together these used 115 vCPU-hours."]}}